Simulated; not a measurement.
{"formula": "Sc2PdPtSb2", "space_group": "Pm", "property": "orbital make-up of the electronic states", "method": {"name": "r²SCAN, with Löwdin's projections of the states", "program": "our DFT code", "known_error": "In our tests on 61 crystals, our DFT code and VASP agreed within 0.05 eV on a centre and 1 point on a share nine times in ten, but another choice of orbitals often changes a share by 10 to 60% of itself, and typically moves a centre by 0.1 eV, or by 0.3 for an early metal's d and 0.7 for a metal's p."}, "notes": ["Our DFT code projects the states on free atoms' orbitals, made orthogonal by Löwdin's method, and our own script averages over energy, so counts and shares are approximate.", "A shell's centre is the mean energy of the middle 80% of its filled states, over all its element's atoms, and its marks are the means around their 10% and 90% points. Its count includes its share of the bonds, so a formally empty shell has one too.", "Energies are from the valence-band top, and states are counted down to −12 eV, or −17 for Sc 3d, Sb 5s and Sb 5p. A shell may have gaps between its marks, so its centre is a mean and needn't be a level. Weight in a distant band can pull a mark far out, and the centre too.", "The shares of the highest filled and the lowest empty state are means over any states that are degenerate with them. Those within 0.3 eV can differ, since a flatter band nearby can outweigh that state.", "The rest of the states lies in shells that aren't named, such as most elements' outer s, or in no orbital, as between the atoms. Most metals' empty p shells aren't projected on, so their neighbours' counts and shares take in part of that weight.", "The d shell of Sc is wide enough to take in part of the neighbours' states, so its weight in the filled states can be too high.", "These states are calculated without spin–orbit coupling, which would split Pt 5d and Sb 5p.", "The remaining notes are on the crystal's structure and ground state.", "With spin–orbit coupling a gap in r²SCAN is usually too narrow, so it needn't be nearer the real one than the gap without."], "caution": "The crystal's structure or ground state is in some doubt; see the notes after the results.", "structure": {"cell": {"a": 7.774, "b": 4.488, "c": 14.884, "beta": 100.02}, "sites": [["Sc", "1a", 0, 0, 0], ["Sc", "1a", 0.2497, 0, 0.749], ["Sc", "1a", 0.4991, 0, 0.4991], ["Sc", "1a", 0.7493, 0, 0.2492], ["Sc", "1b", 0.001, 0.5, 0.5], ["Sc", "1b", 0.2508, 0.5, 0.2495], ["Sc", "1b", 0.5007, 0.5, 1], ["Sc", "1b", 0.7507, 0.5, 0.7496], ["Pd", "1a", 0.0627, 0, 0.1878], ["Pd", "1a", 0.5629, 0, 0.6871], ["Pd", "1a", 0.8131, 0, 0.4369], ["Pd", "1b", 0.5629, 0.5, 0.1873], ["Pt", "1a", 0.3118, 0, 0.9362], ["Pt", "1b", 0.0626, 0.5, 0.6877], ["Pt", "1b", 0.3118, 0.5, 0.4368], ["Pt", "1b", 0.8131, 0.5, 0.9364], ["Sb", "1a", 0.1239, 0, 0.3742], ["Sb", "1a", 0.3751, 0, 0.125], ["Sb", "1a", 0.6248, 0, 0.8742], ["Sb", "1a", 0.874, 0, 0.624], ["Sb", "1b", 0.1256, 0.5, 0.8748], ["Sb", "1b", 0.3763, 0.5, 0.6248], ["Sb", "1b", 0.6262, 0.5, 0.3745], ["Sb", "1b", 0.8755, 0.5, 0.1252]], "relaxed_in": "r²SCAN", "starting_structure": "a calculated one from the Open Quantum Materials Database"}, "values": {"filled_shells": {"Sc 3d": {"electrons_per_atom": 1.8, "centre_eV": -2.63, "lower_mark_eV": -6.3, "upper_mark_eV": -0.8}, "Pd 4d": {"electrons_per_atom": 9.3, "centre_eV": -4.14, "lower_mark_eV": -5.2, "upper_mark_eV": -2.7}, "Pt 5d": {"electrons_per_atom": 9.0, "centre_eV": -4.23, "lower_mark_eV": -5.4, "upper_mark_eV": -2.5}, "Sb 5s": {"electrons_per_atom": 1.6, "centre_eV": -10.3, "lower_mark_eV": -11.1, "upper_mark_eV": -5.6}, "Sb 5p": {"electrons_per_atom": 3.8, "centre_eV": -3.62, "lower_mark_eV": -5.9, "upper_mark_eV": -1.3}}, "shares_within_0.3_eV_of_the_valence_band_top_percent": {"Sc 3d": 69, "Sb 5p": 19, "Pt 5d": 2, "Pd 4d": 2, "the rest": 8}, "shares_within_0.3_eV_of_the_conduction_band_bottom_percent": {"Sc 3d": 57, "Sb 5p": 17, "Pd 4d": 9, "Pt 5d": 8, "Sb 5s": 1, "the rest": 7}, "shares_of_the_highest_filled_state_percent": {"Sc 3d": 80, "Sb 5p": 10, "the rest": 9}, "shares_of_the_lowest_empty_state_percent": {"Sc 3d": 55, "Sb 5p": 19, "Pd 4d": 11, "Pt 5d": 8, "the rest": 6}}, "ground_state": {"method": "r²SCAN", "program": "our DFT code", "energy_above_hull_meV_per_atom": 2, "magnetic_order": "none"}, "notes_on_the_results": {"notes": ["The remaining notes are on the crystal's structure and ground state.", "The ground state's band edges weren't searched for again with spin–orbit coupling, so its gap with that may be too wide.", "Without spin–orbit coupling, a narrow gap in r²SCAN of a compound of Sb, Te, Hg or Tl can be too wide as well as too narrow."]}, "run_times": {"this_property": ["Our DFT code, r²SCAN single point with density of states (24 atoms, 84 k-points, 416-point k-mesh for the density of states): 4.0 min on 16 vCPUs (AMD EPYC)."]}}